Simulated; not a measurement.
{"material": "amorphous Hf₅₂Al₃₈Lu₁₀ oxide", "family": "amorphous high-κ oxides", "design": {"base": "Hf", "second": "Al", "second_percent": 38, "third": "Lu", "third_percent": 10, "fourth": null, "fourth_percent": 0, "nitrogen": 0}, "nominal_atomic_percent": {"Al": 13.77, "Hf": 18.84, "Lu": 3.62, "O": 63.77}, "method": "One cell of this glass, which learned potentials quenched from the melt and DFT then relaxed. One cell's values scatter about the glass's. Springs kept the hot anions from pairing. So fast a quench leaves more disorder than a real glass has, and the composition may really crystallise or unmix. VASP then calculated the cells in r²SCAN+rVV10 at one k-point, without spin. A cell counts as relaxed if no force is over 0.15 eV/Å. A learned potential proposes how the ions follow a strain or a field, and directions in which it slides are pinned. That can leave one cell's modulus a fifth too high. The moduli are Voigt's averages, an upper bound. Neighbours are counted within 1.32 times the cation's usual distance to its three nearest anions, and their means are over the cations. The mean bond length averages each kind of bond's median. The formation energy is from the elements' crystals and molecules, whose runs had their own cutoff and k-meshes, with no correction. The electrons' responses are plain r²SCAN's. The spectrum is of independent electrons on a finer mesh, with the empty bands raised by HSE06's shift. Tauc's line is fitted where α is 30,000 to 200,000 per cm, and no gap is given where it ends well below the cells' lowest transitions. The index is at 633 nm, from ε∞ in a finite field, with that spectrum's dispersion.", "check_against_measurements": {"summary": "Against measurements on dense films and bulk glasses of oxides and oxynitrides, this method's mean error, and its root-mean-square error in a change, were: density 1% low and 5% (45 cases); Young's modulus 18% low and 21% (29 cases); index 1% high and 3% (34 cases); dielectric constant κ 3% low and 37% (76 cases); Tauc gap 13% low and 23% (31 cases, and 1 with no value). Over amorphous materials of all sorts, they were 1% high and 2% for 50 bond lengths, and 1% high and 13% for 53 coordination numbers. No formation energy or thermal conductivity was compared.", "properties": {"density": {"bar": "met", "least_change_taken_as_resolved": "12%"}, "Young's modulus": {"bar": "missed, with an error in a change of 21% (23% among films), against a bar of 11% and 64% for predicting no change", "least_change_taken_as_resolved": "26%"}, "refractive index": {"bar": "missed, with an error in a change of 4.1% among films, against a bar of 3.5% and 19% for predicting no change", "least_change_taken_as_resolved": "7%"}, "dielectric constant κ": {"bar": "missed, with an error in a change of 37% (45% among films), against a bar of 15% and 90% for predicting no change", "least_change_taken_as_resolved": "57%"}, "Tauc gap": {"bar": "missed, with an error in a change of 23%, against a bar of 9% and 39% for predicting no change", "least_change_taken_as_resolved": "26%"}, "mean bond length": {"bar": "missed, with an error in a change of 2.7% among films, against a bar of 2% and 22% for predicting no change", "least_change_taken_as_resolved": "4%"}, "mean coordination number": {"bar": "missed, with an error in a change of 13% (15% among films), against a bar of 10% and 69% for predicting no change", "least_change_taken_as_resolved": "17%"}}}, "atoms_in_the_cell": {"Al": 14, "Hf": 19, "Lu": 4, "O": 65}, "density_g_per_cm3": 7.425, "youngs_modulus_gpa": 154.255, "mean_coordination": 5.622, "mean_bond_length_angstrom": 2.026, "formation_energy_ev_per_atom": -3.552, "static_dielectric_constant": 14.878, "refractive_index": 1.941, "tauc_gap_ev": 5.67, "bulk_modulus_gpa": 114.392, "shear_modulus_gpa": 60.48, "electronic_dielectric_constant": 3.674, "hse06_gap_between_levels_at_gamma_ev": 5.326, "failures": [], "structure_from_the_learned_potential": {"cubic_cell_side_angstrom": 10.72, "positions_angstrom": {"Al": [[1.65, 4.262, 5.769], [10.012, 10.655, 9.47], [10.287, 2.9, 10.599], [1.862, 7.032, 10.268], [2.379, 1.348, 6.072], [2.58, 3.91, 0.335], [10.067, 0.445, 6.619], [4.44, 1.967, 10.559], [5.064, 7.076, 4.919], [8.101, 8.693, 10.459], [10.334, 6.247, 6.799], [1.576, 1.668, 8.953], [3.36, 9.733, 5.434], [3.587, 3.566, 7.847]], "Hf": [[5.533, 9.245, 10.355], [3.285, 1.999, 3.268], [5.097, 5.355, 10.08], [7.938, 5.361, 4.523], [8.609, 1.985, 3.77], [9.39, 3.216, 7.377], [7.06, 9.966, 7.679], [3.149, 6.802, 7.084], [2.917, 9.882, 8.93], [2.894, 9.175, 2.091], [9.116, 5.602, 10.049], [6.519, 6.791, 1.871], [6.301, 10.716, 2.38], [3.325, 5.549, 3.135], [5.934, 3.422, 2.312], [8.519, 8.788, 4.629], [0.065, 4.345, 2.771], [7.41, 1.669, 10.308], [6.619, 2.504, 6.385]], "Lu": [[0.815, 7.341, 4.29], [7.023, 6.475, 7.624], [10.379, 7.831, 1.313], [0.516, 10.685, 3.802]], "O": [[3.564, 0.688, 4.88], [2.36, 2.357, 7.516], [7.061, 5.354, 9.561], [5.38, 7.262, 0.172], [1.961, 4.306, 1.981], [5.002, 9.703, 8.501], [3.883, 3.605, 9.59], [8.368, 7.057, 0.59], [3.299, 1.101, 9.51], [9.535, 3.785, 9.272], [10.403, 1.863, 2.981], [2.35, 7.247, 2.709], [5.03, 5.121, 1.431], [4.802, 6.18, 8.185], [9.401, 6.727, 5.341], [9.225, 6.341, 8.149], [4.76, 9.553, 2.748], [2.119, 9.176, 4.295], [7.894, 4.343, 6.545], [7.546, 1.878, 1.919], [7.267, 4.991, 2.583], [4.332, 3.802, 3.526], [1.281, 2.886, 10.254], [3.565, 2.597, 1.21], [7.625, 7.339, 3.504], [4.994, 6.926, 3.191], [5.599, 0.616, 0.389], [6.365, 6.14, 5.57], [7.834, 10.596, 3.764], [3.593, 6.094, 5.132], [6.917, 3.124, 4.363], [2.205, 0.348, 2.441], [0.06, 4.483, 6.619], [1.401, 5.183, 4.281], [9.126, 10.353, 7.935], [3.67, 9.49, 0.155], [1.062, 10.683, 9.327], [7.126, 8.19, 9.045], [4.994, 3.264, 6.961], [9.366, 3.921, 4.148], [0.755, 0.917, 5.663], [7.003, 9.072, 1.189], [9.779, 4.132, 0.993], [7.532, 2.227, 8.349], [2.495, 7.828, 8.775], [2.272, 2.829, 4.94], [6.327, 0.566, 6.431], [4.324, 8.334, 5.946], [1.575, 8.393, 0.652], [0.209, 6.408, 10.332], [10.615, 1.689, 8.011], [9.46, 1.358, 10.501], [10.214, 8.857, 3.18], [2.901, 5.643, 10.539], [8.887, 1.739, 5.904], [9.703, 9.285, 10.527], [9.977, 9.737, 5.534], [2.61, 4.861, 7.176], [1.157, 7.038, 6.478], [7.392, 8.553, 6.311], [7.371, 10.444, 9.764], [5.203, 1.534, 2.976], [10.328, 6.211, 2.716], [2.703, 10.357, 6.972], [5.992, 3.07, 0.11]]}}, "structure_relaxed_by_dft": {"cubic_cell_side_angstrom": 10.72, "positions_angstrom": {"Al": [[1.651, 4.275, 5.77], [10.024, 10.651, 9.482], [10.288, 2.895, 10.608], [1.87, 7.026, 10.257], [2.38, 1.361, 6.064], [2.576, 3.903, 0.332], [10.071, 0.458, 6.625], [4.445, 1.967, 10.55], [5.056, 7.072, 4.91], [8.1, 8.701, 10.465], [10.333, 6.25, 6.813], [1.58, 1.669, 8.943], [3.372, 9.744, 5.432], [3.59, 3.574, 7.845]], "Hf": [[5.534, 9.232, 10.357], [3.274, 2.011, 3.259], [5.106, 5.339, 10.084], [7.959, 5.391, 4.515], [8.592, 1.99, 3.773], [9.39, 3.22, 7.378], [7.061, 9.974, 7.695], [3.162, 6.803, 7.081], [2.927, 9.882, 8.928], [2.897, 9.175, 2.086], [9.118, 5.588, 10.065], [6.517, 6.794, 1.874], [6.298, 0.005, 2.371], [3.319, 5.545, 3.124], [5.933, 3.417, 2.308], [8.5, 8.809, 4.641], [0.063, 4.319, 2.79], [7.42, 1.672, 10.311], [6.625, 2.498, 6.379]], "Lu": [[0.814, 7.351, 4.304], [7.025, 6.472, 7.622], [10.379, 7.812, 1.322], [0.505, 10.688, 3.788]], "O": [[3.562, 0.698, 4.868], [2.37, 2.361, 7.512], [7.071, 5.35, 9.587], [5.372, 7.25, 0.177], [1.957, 4.28, 1.984], [5.013, 9.72, 8.5], [3.88, 3.609, 9.588], [8.37, 7.06, 0.594], [3.305, 1.103, 9.507], [9.503, 3.76, 9.288], [10.402, 1.897, 2.98], [2.336, 7.244, 2.698], [5.032, 5.11, 1.427], [4.809, 6.168, 8.187], [9.4, 6.742, 5.36], [9.227, 6.319, 8.162], [4.77, 9.539, 2.743], [2.13, 9.187, 4.291], [7.895, 4.347, 6.535], [7.553, 1.879, 1.906], [7.259, 5.0, 2.593], [4.328, 3.805, 3.52], [1.277, 2.891, 10.245], [3.576, 2.602, 1.203], [7.619, 7.365, 3.503], [4.985, 6.913, 3.186], [5.607, 0.622, 0.386], [6.366, 6.144, 5.552], [7.823, 10.606, 3.764], [3.582, 6.097, 5.126], [6.912, 3.097, 4.35], [2.209, 0.352, 2.434], [0.062, 4.489, 6.619], [1.402, 5.184, 4.275], [9.135, 10.359, 7.945], [3.674, 9.501, 0.155], [1.071, 10.684, 9.323], [7.125, 8.191, 9.054], [4.992, 3.255, 6.958], [9.348, 3.919, 4.158], [0.755, 0.926, 5.657], [6.997, 9.07, 1.187], [9.782, 4.129, 1.001], [7.523, 2.217, 8.34], [2.515, 7.828, 8.778], [2.263, 2.842, 4.932], [6.342, 0.554, 6.407], [4.324, 8.333, 5.941], [1.589, 8.386, 0.639], [0.22, 6.39, 10.331], [10.623, 1.699, 8.002], [9.466, 1.348, 10.504], [10.199, 8.85, 3.196], [2.902, 5.638, 10.56], [8.881, 1.744, 5.909], [9.705, 9.285, 10.543], [9.962, 9.755, 5.535], [2.616, 4.866, 7.175], [1.161, 7.038, 6.5], [7.391, 8.552, 6.332], [7.38, 10.441, 9.776], [5.196, 1.534, 2.962], [10.288, 6.188, 2.745], [2.711, 10.37, 6.967], [5.993, 3.067, 0.099]]}}, "run_times": ["melt and quench on the learned potential PET-MAD-S 1.6 (with VASP's single points, to correct its pressure), 6 runs (97 to 102 atoms): 8,352 to 9,104 s each on 4 vCPUs (AMD EPYC).", "r²SCAN+rVV10 relaxation in VASP, 6 runs (97 to 102 atoms): 566 to 1,826 s each on 16 vCPUs (AMD EPYC, Intel Xeon).", "r²SCAN response to a field in VASP, 4 runs (97 to 102 atoms): 1,646 to 2,891 s each on 16 vCPUs (AMD EPYC).", "r²SCAN+rVV10 force constants in VASP, 4 runs (97 to 102 atoms): 819 to 982 s each on 16 vCPUs (AMD EPYC, Intel Xeon).", "r²SCAN+rVV10 elastic constants in VASP, 6 runs (97 to 102 atoms): 1,143 to 2,113 s each on 16 vCPUs (AMD EPYC).", "HSE06 levels in VASP, 4 runs (97 to 102 atoms): 305 to 455 s each on 16 vCPUs (AMD EPYC).", "r²SCAN optical spectrum in VASP, 4 runs (97 to 102 atoms): 741 to 1,181 s each on 16 vCPUs (AMD EPYC, Intel Xeon)."]}